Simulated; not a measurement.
{"formula": "CsBi2", "space_group": "Fd-3m", "property": "the elastic constants, and the bulk, shear and Young's moduli, in a hybrid", "method": {"name": "small strains in a hybrid, starting from the crystal as relaxed in PBE0", "program": "dft", "run_in": "PBE0", "in_general": "The crystal is strained slightly along each independent direction, in the hybrid that relaxed it and its own magnetic order. Each cell's atoms are relaxed on a coarse k-mesh, and r²SCAN's change of stress on a fine one corrects for that, except in a magnetic or correlated insulator, or where a strain nearly closes r²SCAN's gap. The moduli are Hill's means at 0 K. The DFT code relaxes the crystal and each strained cell's atoms, and gives the stresses. Our own scripts combine them and fit the constants.", "caveats": ["Those differ slightly, which adds to the error of any difference between the runs, and can by itself fail a check."]}, "caution": "Some of these results are doubtful; see the notes after them.", "structure": {"origin_choice": 2, "cell": {"a": 9.768}, "sites": [["Cs", "8a", 0.125, 0.125, 0.125], ["Bi", "16d", 0.5, 0.5, 0.5]], "relaxed_in": "PBE0", "starting_structure": "a calculated one from the Materials Project"}, "values": {"bulk_modulus_in_GPa": 29, "shear_modulus_in_GPa": null, "Young's_modulus_in_GPa": null}, "notes_on_the_results": {"notes": ["There are no reliable elastic constants in PBE0. The stiffness against some strain depends too strongly on the k-mesh. With 125 k-points on the coarse mesh in place of 64, the bulk and shear moduli are 28.6 and 2.5 GPa, and single strains' stiffnesses move by up to 80%.", "A linear fit to the stresses all the same gives, in GPa, C₁₁ = 45.2, C₁₂ = 21.5, C₄₄ = 5.5 (atoms relaxed under strains of about 2%). Hill's mean of those gives a bulk modulus of 29.4 GPa and a shear modulus of 7.5 GPa. These numbers may be far off, and don't count as results.", "Of them, the bulk modulus does hold on both meshes."], "on_the_method": {"caveats": ["There are no reliable elastic constants in PBE0. The stiffness against some strain depends too strongly on the k-mesh. With 125 k-points on the coarse mesh in place of 64, the bulk and shear moduli are 28.6 and 2.5 GPa, and single strains' stiffnesses move by up to 80%."]}}, "run_times": {"this_calculation": ["r²SCAN relaxation in a fixed cell for the elastic constants, 3 runs (6 atoms, 10×10×10 k-mesh): from 6 s (1 step) to 50 s (3 steps) on 16 vCPUs, summing to 98 s.", "PBE0 relaxation in a fixed cell for the elastic constants, 2 runs (6 atoms, 4×4×4 k-mesh, 3 steps): 2.1 to 2.7 min each on 16 vCPUs (Intel Xeon).", "r²SCAN single point for the elastic constants, 4 runs (6 atoms): from 5 s (4×4×4 k-mesh) to 6 s (5×5×5 k-mesh) on 4 vCPUs (AMD EPYC), summing to 21 s.", "r²SCAN single point for the elastic constants, 2 runs (6 atoms, 10×10×10 k-mesh): 8 s each on 16 vCPUs (AMD EPYC).", "PBE0 single point for the elastic constants, 2 runs (6 atoms, 5×5×5 k-mesh): 1.7 to 2.2 min each on 16 vCPUs (Intel Xeon).", "Together these used 2.8 vCPU-hours."]}}